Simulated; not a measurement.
{"formula": "MgAg6Ga4", "space_group": "P-6m2", "property": "orbital make-up of the electronic states", "method": {"name": "r²SCAN, with Löwdin's projections of the states", "program": "our DFT code", "known_error": "In our tests on 61 crystals, our DFT code and VASP agreed within 0.05 eV on a centre and 1 point on a share nine times in ten, but another choice of orbitals often changes a share by 10 to 60% of itself, and typically moves a centre by 0.1 eV, or by 0.3 for an early metal's d and 0.7 for a metal's p."}, "notes": ["Our DFT code projects the states on free atoms' orbitals, made orthogonal by Löwdin's method, and our own script averages over energy, so counts and shares are approximate.", "A shell's centre is the mean energy of the middle 80% of its filled states, over all its element's atoms, and its marks are the means around their 10% and 90% points. Its count includes its share of the bonds, so a formally empty shell has one too.", "Energies are from the Fermi level, and states are counted down to −12 eV, or −17 for Ga 4s and Ga 4p. A shell may have gaps between its marks, so its centre is a mean and needn't be a level. Weight in a distant band can pull a mark far out, and the centre too.", "Densities of states are of both spins, and are converged to about 5%, except beside narrow peaks and in dips. Those at the Fermi level are averaged over about 0.1 eV, so beside a steep edge they take in its tail.", "The rest of the states lies in shells that aren't named, such as most elements' outer s, or in no orbital, as between the atoms. Most metals' empty p shells aren't projected on, so their neighbours' counts and shares take in part of that weight."], "values": {"filled_shells": {"Ag 4d": {"electrons_per_atom": 9.8, "centre_eV": -5.37, "lower_mark_eV": -6.5, "upper_mark_eV": -4.2}, "Ga 4s": {"electrons_per_atom": 1.4, "centre_eV": -6.46, "lower_mark_eV": -9.2, "upper_mark_eV": -1.6}, "Ga 4p": {"electrons_per_atom": 2.5, "centre_eV": -3.37, "lower_mark_eV": -7.2, "upper_mark_eV": -0.5}}, "states_at_the_fermi_level_per_eV_per_atom": 0.3, "mean_states_per_eV_per_atom_in_ranges_from_the_fermi_level": {"−1.5 to 0 eV": 0.3, "−0.3 to 0 eV": 0.32, "0 to 0.3 eV": 0.33, "0 to 1.5 eV": 0.28}, "shares_at_the_fermi_level_percent": {"Ga 4p": 57, "Ag 4d": 12, "Ga 4s": 11, "the rest": 20}, "states_at_the_fermi_level_per_eV_per_atom_of_its_element": {"Ag 4d": 0.063, "Ga 4s": 0.087, "Ga 4p": 0.47}}, "structure": {"cell": {"a": 8.745, "c": 2.924}, "sites": [["Mg", "1a", 0, 0, 0], ["Ag", "3j", 0.5155, 0.4845, 0], ["Ag", "3k", 0.173, 0.827, 0.5], ["Ga", "1c", "1/3", "2/3", 0], ["Ga", "3k", 0.8192, 0.1808, 0.5]], "relaxed_in": "r²SCAN", "starting_structure": "a calculated one from the Alexandria database"}, "ground_state": {"method": "r²SCAN", "program": "our DFT code", "energy_above_hull_meV_per_atom": 40, "magnetic_order": "none"}, "notes_on_the_results": {"notes": ["Within 1.5 eV of the Fermi level the density of states, per eV and atom and averaged over about 0.1 eV, is highest (0.36) at −0.35 eV. Within 1.5 eV of the Fermi level it is lowest (0.22) at +1.00 eV."]}, "run_times": {"this_property": ["Our DFT code, r²SCAN single point with density of states (11 atoms, 300 k-points, 1,782-point k-mesh for the density of states): 56 s on 16 vCPUs (Intel Xeon)."]}}